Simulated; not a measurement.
{"material": "amorphous SiO₂/largely crystalline HfO₂ with an oxide layer of 75% Dy and 25% La", "family": "dipole layers between amorphous silica and largely crystalline hafnia", "design": {"dopant": "La", "codopant": "Dy", "share": 75}, "added_cations_1e14_per_cm2": {"Dy": 5.44, "La": 1.81}, "method": "Learned potentials made this structure. NEP89 quenched the two films, and PET-MAD relaxed them, and then, with every mass set to 25 u, melted the middle of the stack at 5000 K, held it at 3200 K for 4.5 ps, cooled it to 1400 K in 9 ps and then to 100 K, and relaxed it. r²SCAN in our DFT code at 500 eV (PAW, Γ point, dipole correction) then relaxed it for up to 12 steps, towards 0.12 eV/Å. Atoms tagged 0 stayed where the potentials put them, and those tagged 2 moved as one body. The undoped stacks' and crystalline oxides' values were calculated beforehand in our DFT code, with the same PAW files. A threshold shift is the vacuum step of a blank, which is the same stack with a layer of HfO₂, less this stack's. The learned potential is poor for open 4f shells, so it melted Y in place of Dy, and only the DFT relaxation tells the two apart. There Dy is trivalent, with its 4f electrons held in the core, so their levels are left out of the gap.", "check_against_measurements": "This method missed its check: for six elements, differences between mean shifts were 0.32 V off, where 0.25 was allowed and predicting no change gives 0.44. That supports a large change's direction, and not its size. The other quantities are unchecked. Measured with Dy alone, in other stacks: about −0.25 V from a 1 nm cap, of which an unknown share reached the interface (Van Elshocht et al., Journal of Vacuum Science and Technology B 27, 209, 2009).", "limits": "There is no silicon channel, gate metal or fixed charge, and the layer was put at the interface by hand. The potentials have no explicit long-range electrostatics. PET-MAD's energies favour large dipoles more than r²SCAN's do, so it probably exaggerates differences between layers. The slab's free faces can set its gap. The melt's height is fixed by an assumed volume for each oxide, which the added thickness mostly repeats.", "note": "This is one small glass. Its step scatters from glass to glass by 0.6 to 1.2 V, depending on the layer, so only the mean of many is a prediction. A state's shares are as our DFT code divides it among the atoms, and another division would give other shares.", "caution": "Some of these results are doubtful; see the notes after them.", "zero_of_the_shifts": "The blank only adds HfO₂ to HfO₂, which should shift nothing, yet its vacuum step lies 0.26 ± 0.05 V from that of the stack with no layer, for an unknown cause. So the zero of these shifts is unsure by about that much, and those from the blank were mostly more negative than the measured ones.", "threshold_shift_of_all_cells_V": {"mean": -0.403, "standard_error": 0.076, "cells": 128, "mean_from_the_stack_with_no_layer": -0.138}, "r2SCAN": {"vacuum_step_hafnia_less_silica_eV": -0.773, "slab_gap_eV": 4.44, "highest_filled_state_shares": {"O": 0.95, "Si": 0.0, "Hf": 0.04, "Dy": 0.01, "La": 0.0}, "lowest_empty_state_shares": {"O": 0.55, "Si": 0.05, "Hf": 0.31, "Dy": 0.05, "La": 0.04}, "threshold_shift_V": -0.688, "largest_force_left_eV_per_angstrom": 0.116, "dopants": {"Dy": {"effective_coordination_number": 5.56, "oxygen_bond_angstrom": 2.29, "share_of_its_oxygens_on_Si": 0.45, "share_of_its_oxygens_on_Hf": 0.61}, "La": {"effective_coordination_number": 3.82, "oxygen_bond_angstrom": 2.318, "share_of_its_oxygens_on_Si": 0.56, "share_of_its_oxygens_on_Hf": 0.33}}, "Si_O_Si_bridges": 40, "oxygens_on_one_Si": 16, "O_O_bonds": 0}, "structure_from_the_learned_potentials": {"cell_angstrom": [10.5, 10.5, 29.0], "elements": "O Si O O O O O O O O O O O Si Si Si O O Si Si O O O O Si Si O Si Si O Si O Si O O O O Si O Si Si O O O Si O O O O O Si O O O O O O O Si O Si O Si O O Si Si Si Si O O O Hf O O Hf Hf O O O O O O O O O O O O Hf O O O Hf O Hf O O O O O O Hf O Hf O O Hf Hf Hf O O Hf O O O Hf Hf O O O O Hf O Hf Hf O Hf O Hf O Hf O O Hf Hf O O O Hf O O O Hf O Dy Dy O O O O La La Dy O O O Dy O Dy O O O Dy", "tags": "01100111000100001100110111110001100100111000001010010110000111100011001111121122222111212221111211212221112211212222112211212122112221122211121211111111111111111111", "positions_angstrom": [[9.02, 7.674, 5.922], [9.873, 1.028, 12.664], [3.245, 7.102, 10.643], [6.569, 7.898, 8.532], [5.704, 0.952, 7.574], [9.214, 0.103, 11.499], [8.178, 4.327, 12.206], [2.71, 1.697, 9.634], [7.184, 9.766, 5.984], [5.627, 4.313, 5.356], [6.888, 3.154, 7.241], [4.975, 8.431, 13.645], [9.786, 10.264, 5.882], [10.114, 6.482, 6.26], [3.222, 9.884, 6.202], [6.782, 3.162, 5.613], [2.508, 9.741, 14.694], [10.04, 7.019, 13.446], [4.653, 4.762, 6.622], [9.652, 3.538, 5.897], [5.628, 5.998, 10.168], [9.605, 4.34, 10.046], [3.261, 10.345, 7.754], [5.292, 2.537, 9.634], [4.223, 5.807, 10.933], [1.972, 7.724, 9.694], [1.991, 9.418, 9.693], [1.129, 0.078, 14.873], [9.175, 4.836, 8.519], [6.327, 1.685, 5.122], [5.993, 0.391, 6.05], [8.737, 1.198, 13.835], [5.702, 7.035, 13.458], [0.166, 2.249, 5.755], [3.303, 5.57, 6.197], [0.675, 0.254, 13.241], [5.41, 5.811, 7.588], [2.508, 6.942, 6.614], [1.349, 1.577, 15.392], [7.721, 0.598, 11.008], [7.733, 8.818, 9.222], [2.224, 7.022, 8.207], [3.272, 8.268, 6.122], [9.987, 6.098, 7.852], [8.67, 9.215, 6.413], [1.891, 0.118, 5.581], [8.34, 7.965, 10.404], [4.352, 3.371, 7.458], [7.148, 10.231, 9.801], [10.084, 5.055, 5.45], [0.534, 0.724, 6.284], [7.965, 2.176, 10.588], [1.067, 7.062, 5.903], [7.28, 6.743, 13.147], [4.826, 5.922, 12.472], [8.748, 9.251, 8.034], [8.274, 3.358, 5.041], [9.363, 3.619, 7.48], [5.638, 2.512, 8.047], [3.571, 4.35, 10.538], [7.114, 0.858, 13.852], [10.407, 6.78, 16.669], [8.951, 3.319, 11.216], [4.597, 10.316, 5.482], [0.81, 0.624, 7.914], [6.348, 6.304, 8.788], [3.844, 2.675, 10.444], [0.655, 5.302, 16.856], [2.168, 0.381, 8.804], [7.698, 5.417, 8.783], [6.759, 0.449, 12.308], [0.735, 7.286, 10.647], [1.952, 4.518, 19.758], [7.222, 0.758, 19.504], [7.214, 8.771, 20.29], [2.008, 0.792, 23.526], [3.669, 7.634, 18.6], [9.049, 6.675, 19.503], [3.757, 7.191, 23.958], [3.756, 9.998, 23.899], [7.255, 10.0, 23.906], [7.258, 1.941, 23.957], [3.757, 4.749, 23.904], [0.247, 8.823, 20.284], [3.949, 7.506, 16.579], [9.08, 3.189, 18.321], [8.997, 4.795, 21.95], [9.06, 9.135, 18.165], [9.006, 7.517, 22.143], [9.006, 0.795, 23.529], [5.506, 10.043, 21.945], [2.448, 6.372, 13.972], [0.003, 4.105, 16.074], [5.609, 10.135, 19.833], [1.873, 8.716, 18.273], [2.007, 6.043, 23.531], [10.373, 9.801, 15.557], [0.326, 5.233, 18.495], [8.996, 10.044, 21.945], [2.155, 6.508, 19.475], [7.255, 4.751, 23.912], [5.506, 4.795, 21.95], [5.508, 0.794, 23.53], [7.302, 3.671, 20.397], [5.638, 4.455, 19.635], [3.806, 3.741, 20.224], [3.757, 1.939, 23.956], [0.258, 3.38, 22.431], [3.585, 5.814, 15.378], [3.71, 1.924, 17.946], [2.005, 4.791, 21.948], [0.25, 3.672, 20.391], [3.759, 8.629, 22.428], [2.008, 2.264, 22.139], [5.507, 7.516, 22.145], [2.004, 10.04, 21.944], [1.872, 10.236, 19.626], [8.915, 10.275, 19.854], [0.255, 9.999, 23.896], [0.258, 7.191, 23.956], [3.962, 0.85, 19.597], [0.076, 0.816, 19.496], [0.258, 8.628, 22.427], [7.323, 5.072, 18.311], [7.257, 3.384, 22.434], [0.29, 7.436, 18.736], [7.258, 7.193, 23.959], [3.758, 3.38, 22.43], [7.641, 4.342, 15.543], [8.544, 9.857, 16.289], [0.259, 1.94, 23.956], [9.006, 6.045, 23.534], [5.509, 2.267, 22.145], [8.4, 1.308, 16.758], [9.008, 4.645, 19.719], [5.508, 6.044, 23.535], [9.007, 2.268, 22.143], [0.256, 4.749, 23.902], [3.747, 8.861, 20.248], [7.489, 3.184, 17.171], [4.332, 0.986, 16.283], [2.007, 7.514, 22.141], [2.25, 5.477, 16.793], [7.257, 8.634, 22.431], [5.15, 6.335, 19.142], [0.335, 2.125, 17.395], [9.066, 6.474, 11.613], [2.188, 3.257, 18.169], [5.425, 9.023, 18.13], [4.197, 3.955, 14.834], [3.925, 2.187, 11.953], [1.578, 7.998, 12.91], [3.562, 1.936, 14.194], [7.197, 7.391, 18.435], [6.912, 10.182, 14.963], [10.152, 2.5, 11.995], [5.588, 6.176, 14.857], [6.314, 4.246, 13.823], [6.177, 2.111, 14.201], [4.729, 9.34, 15.702], [5.556, 3.094, 18.042], [7.728, 7.93, 16.274], [2.056, 0.744, 17.905], [8.739, 6.373, 15.13]]}, "structure_after_r2SCAN": {"cell_angstrom": [10.5, 10.5, 29.0], "elements": "O Si O O O O O O O O O O O Si Si Si O O Si Si O O O O Si Si O Si Si O Si O Si O O O O Si O Si Si O O O Si O O O O O Si O O O O O O O Si O Si O Si O O Si Si Si Si O O O Hf O O Hf Hf O O O O O O O O O O O O Hf O O O Hf O Hf O O O O O O Hf O Hf O O Hf Hf Hf O O Hf O O O Hf Hf O O O O Hf O Hf Hf O Hf O Hf O Hf O O Hf Hf O O O Hf O O O Hf O Dy Dy O O O O La La Dy O O O Dy O Dy O O O Dy", "tags": "01100111000100001100110111110001100100111000001010010110000111100011001111121122222111212221111211212221112211212222112211212122112221122211121211111111111111111111", "positions_angstrom": [[9.02, 7.674, 5.922], [9.932, 1.051, 12.53], [3.244, 7.106, 10.636], [6.569, 7.898, 8.532], [5.704, 0.952, 7.574], [9.264, 0.152, 11.354], [8.212, 4.35, 12.134], [2.717, 1.713, 9.601], [7.184, 9.766, 5.984], [5.627, 4.313, 5.356], [6.888, 3.154, 7.241], [5.113, 8.506, 13.523], [9.786, 10.264, 5.882], [10.114, 6.482, 6.26], [3.222, 9.884, 6.202], [6.782, 3.162, 5.613], [2.651, 9.917, 14.535], [10.099, 7.067, 13.325], [4.653, 4.762, 6.622], [9.652, 3.538, 5.897], [5.622, 5.986, 10.154], [9.661, 4.367, 10.016], [3.261, 10.345, 7.754], [5.307, 2.563, 9.629], [4.229, 5.822, 10.943], [1.984, 7.731, 9.678], [2.003, 9.426, 9.696], [1.235, 0.181, 14.708], [9.175, 4.836, 8.519], [6.327, 1.685, 5.122], [5.993, 0.391, 6.05], [8.821, 1.177, 13.727], [5.835, 7.108, 13.37], [0.166, 2.249, 5.755], [3.303, 5.57, 6.197], [0.759, 0.306, 13.074], [5.41, 5.811, 7.588], [2.508, 6.942, 6.614], [1.371, 1.689, 15.219], [7.755, 0.641, 10.906], [7.717, 8.84, 9.212], [2.224, 7.022, 8.207], [3.272, 8.268, 6.122], [9.987, 6.098, 7.852], [8.67, 9.215, 6.413], [1.891, 0.118, 5.581], [8.325, 8.022, 10.41], [4.352, 3.371, 7.458], [7.133, 10.275, 9.726], [10.084, 5.055, 5.45], [0.534, 0.724, 6.284], [7.996, 2.222, 10.491], [1.067, 7.062, 5.903], [7.382, 6.762, 13.016], [4.887, 5.966, 12.454], [8.748, 9.251, 8.034], [8.274, 3.358, 5.041], [9.363, 3.619, 7.48], [5.638, 2.512, 8.047], [3.574, 4.363, 10.55], [7.181, 0.91, 13.745], [10.59, 6.927, 16.451], [8.98, 3.341, 11.156], [4.597, 10.316, 5.482], [0.81, 0.624, 7.914], [6.348, 6.304, 8.788], [3.848, 2.69, 10.416], [0.8, 5.433, 16.636], [2.168, 0.381, 8.804], [7.698, 5.417, 8.783], [6.819, 0.478, 12.216], [0.724, 7.298, 10.588], [2.1, 4.647, 19.534], [7.359, 0.874, 19.285], [7.363, 8.884, 20.057], [2.165, 0.905, 23.292], [3.814, 7.747, 18.388], [9.203, 6.794, 19.278], [3.914, 7.304, 23.724], [3.914, 10.111, 23.664], [7.413, 10.113, 23.672], [7.416, 2.054, 23.723], [3.915, 4.862, 23.67], [0.393, 8.944, 20.06], [4.019, 7.638, 16.371], [9.22, 3.301, 18.115], [9.155, 4.908, 21.716], [9.212, 9.231, 17.952], [9.164, 7.63, 21.908], [9.164, 0.908, 23.294], [5.663, 10.156, 21.711], [2.512, 6.491, 13.803], [0.063, 4.292, 15.844], [5.761, 10.238, 19.608], [2.019, 8.844, 18.06], [2.165, 6.156, 23.297], [10.527, 9.83, 15.369], [0.471, 5.352, 18.267], [9.154, 10.157, 21.71], [2.299, 6.628, 19.248], [7.413, 4.864, 23.678], [5.664, 4.908, 21.715], [5.666, 0.906, 23.296], [7.453, 3.786, 20.166], [5.79, 4.583, 19.421], [3.953, 3.844, 19.98], [3.914, 2.052, 23.722], [0.416, 3.492, 22.196], [3.708, 5.958, 15.173], [3.854, 2.07, 17.822], [2.162, 4.904, 21.714], [0.407, 3.789, 20.153], [3.917, 8.742, 22.193], [2.166, 2.377, 21.905], [5.665, 7.629, 21.911], [2.162, 10.152, 21.709], [2.016, 10.341, 19.424], [9.054, 10.392, 19.627], [0.412, 10.112, 23.662], [0.416, 7.304, 23.722], [4.12, 0.963, 19.433], [0.21, 0.932, 19.286], [0.415, 8.741, 22.192], [7.471, 5.191, 18.1], [7.415, 3.497, 22.199], [0.432, 7.569, 18.5], [7.416, 7.306, 23.725], [3.916, 3.493, 22.196], [7.742, 4.367, 15.38], [8.689, 9.925, 16.086], [0.416, 2.053, 23.721], [9.163, 6.158, 23.3], [5.667, 2.38, 21.91], [8.542, 1.363, 16.586], [9.156, 4.768, 19.495], [5.666, 6.157, 23.3], [9.165, 2.381, 21.908], [0.414, 4.862, 23.667], [3.903, 8.967, 20.028], [7.618, 3.231, 16.999], [4.454, 1.118, 16.172], [2.165, 7.626, 21.907], [2.397, 5.548, 16.579], [7.414, 8.746, 22.196], [5.292, 6.453, 18.902], [0.47, 2.249, 17.243], [9.134, 6.487, 11.519], [2.313, 3.383, 17.945], [5.56, 9.134, 17.894], [4.317, 4.089, 14.692], [3.954, 2.166, 11.902], [1.565, 8.117, 12.821], [3.62, 2.075, 14.134], [7.339, 7.493, 18.211], [6.978, 10.248, 14.863], [10.199, 2.537, 11.906], [5.746, 6.273, 14.782], [6.41, 4.324, 13.692], [6.278, 2.187, 14.073], [4.831, 9.473, 15.546], [5.695, 3.208, 17.857], [7.906, 7.987, 16.084], [2.201, 0.877, 17.738], [8.874, 6.36, 15.01]]}, "notes_on_the_results": {"known_limit": "Where our DFT code holds a lanthanide's 4f shell in the core, it uses pslibrary's PAW files with an added f projector. That projector was set by agreement with VASP, so a repeat in VASP isn't wholly independent. "}, "run_times": ["melt and quench of 2 cells with the learned potential PET-MAD, 64 runs (164 atoms): 2,496 to 7,906 s each on 4 vCPUs (AMD EPYC, Intel Xeon).", "r²SCAN relaxation in our DFT code, 128 runs (164 atoms): 144 to 1,318 s each on 16 vCPUs (AMD EPYC, Intel Xeon).", "HSE06 single point in our DFT code, 4 runs (164 atoms): 440 to 667 s each on 16 vCPUs (AMD EPYC)."]}